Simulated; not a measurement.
{"formula": "Na4PdIn3O8", "space_group": "C2/m", "property": "band gap", "method": {"name": "HSE06, without phonons or spin–orbit coupling", "program": "dft", "known_error": "In our one test on a magnet of a 4d or 5d metal HSE06's gap was about 2 eV wider than the measured one, and in 44 magnetic insulators of 3d metals it missed by 0.7 eV on average."}, "notes": ["HSE06 with spin–orbit coupling isn't set up here for magnets.", "Spin–orbit coupling, which is left out, may change this gap.", "The remaining notes are on the crystal's structure and ground state.", "r²SCAN can choose the wrong magnetic order, or give one to a crystal that really has none."], "structure": {"cell": {"a": 11.28, "b": 6.374, "c": 6.527, "beta": 124.07}, "sites": [["Na", "2a", 0, 0, 0], ["Na", "2b", 0, 0.5, 0], ["Na", "4e", 0.25, 0.25, 0], ["Pd", "2c", 0, 0, 0.5], ["In", "2d", 0, 0.5, 0.5], ["In", "4f", 0.25, 0.25, 0.5], ["O", "4i", 0.2524, 0, 0.7269], ["O", "4i", 0.2642, 0, 0.2842], ["O", "8j", 0.012, 0.2379, 0.2935]], "relaxed_in": "r²SCAN", "starting_structure": "a calculated one from the Alexandria database"}, "values": {"band_gap_eV": 2.21, "gap_type": null, "least_direct_gap_eV": null, "band_gap_with_spin_orbit_eV": null, "sizes_of_the_largest_moments_within_atomic_spheres_μB": {"Pd": 0.56, "O": 0.15}}, "ground_state": {"method": "r²SCAN", "program": "dft", "energy_above_hull_meV_per_atom": 36, "band_gap_eV": 0.91, "magnetic_order": "antiferromagnetic"}, "notes_on_the_results": {"notes": ["Whether the gap is direct is left open, since the calculated cell, of 32 atoms, is nearly 8 copies of a smaller one, whose bands it folds together."]}, "run_times": {"this_property": ["HSE06 single point with band energies (32 atoms, 24 k-points, bands at 6 k-points, spin-polarised): 74 s on 16 vCPUs (Intel Xeon)."]}}